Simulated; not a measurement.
{"formula": "K2SnF6", "space_group": "P4_2/mnm", "property": "effective masses", "method": {"name": "r²SCAN without spin–orbit coupling or phonons, as the bare bands' conductivity masses, averaged over each edge's carriers at 300 K", "program": "The DFT code and BoltzTraP2 26.3.1", "known_error": "We have no test on bands as narrow as its holes', whose masses depend strongly on the functional, and whose real carriers often hop as small polarons, while in our tests the electrons' masses of 12 semiconductors were 8% off HSE06's."}, "notes": ["A carrier's mass is the harmonic mean over directions.", "The distance to the next band is the least at one k-point, among the states within 0.1 eV of the edge.", "A density-of-states mass gives the effective density of states at 300 K, and can lie under the conductivity mass where a band isn't parabolic.", "Values are capped at 50 mₑ. A heavier mass is only rough, and the interpolation's noise can make it far too light.", "The remaining notes are on the crystal's structure and ground state.", "The gap of a halide in r²SCAN is typically 25 to 35% too narrow, by our tests."], "structure": {"cell": {"a": 5.526, "c": 11.208}, "sites": [["K", "4e", 0, 0, 0.3371], ["Sn", "2a", 0, 0, 0], ["F", "4f", 0.2529, 0.2529, 0], ["F", "8j", 0.3268, 0.3268, 0.3713]], "relaxed_in": "r²SCAN", "starting_structure": "a guess, made by putting other elements into another crystal's structure, and relaxing or resizing it with learned potentials"}, "values": {"electron_mass_mₑ": 0.74, "electron_masses_by_direction_mₑ": {"in the ab plane": 0.75, "along c": 0.73}, "electron_density_of_states_mass_mₑ": 0.73, "effective_density_of_conduction_states_at_300_K_per_cm3": 1.6e+19, "conduction_bottom_at": "Γ", "distance_to_the_next_conduction_band_eV": 0.74, "hole_mass_mₑ": 27, "hole_masses_by_direction_mₑ": {"in the ab plane": 20, "along c": "over 50"}, "hole_density_of_states_mass_mₑ": 15, "effective_density_of_valence_states_at_300_K_per_cm3": 1.5e+21, "valence_top_at": "Γ", "distance_to_the_next_valence_band_eV": 0.0}, "ground_state": {"method": "r²SCAN", "program": "dft", "energy_above_hull_meV_per_atom": 17, "magnetic_order": "none"}, "notes_on_the_results": {"notes": ["Holes, whose edge lies at Γ: 20.4 mₑ in the ab plane and 69 along c, with a harmonic mean of 26.7. Their density-of-states mass, with all bands and valleys, is 15.2 mₑ. At the edge's own wavevector, the next band lies 0.04 eV lower. Among the states within 0.1 eV of the edge, that vertical distance falls to zero.", "The remaining notes are on the crystal's structure and ground state.", "The crystal lies 17 meV per atom above another structure of this formula, one from the Materials Project in space group P-3m1."]}, "run_times": {"this_property": ["r²SCAN single point with band energies (18 atoms, 32 k-points, bands at 26 k-points): 24 s on 4 vCPUs (Intel Xeon).", "r²SCAN single point with band energies, 4 runs (18 atoms, 32 k-points): from 11 s (bands at 68 k-points) to 21 s (bands at 320 k-points) on 16 vCPUs (Intel Xeon), summing to 63 s.", "BoltzTraP2, band interpolation and Boltzmann transport (18 atoms, 10 bands, 134 irreducible k-points): 3 s on 4 vCPUs (AMD EPYC).", "Together these used 19 vCPU-minutes."]}}